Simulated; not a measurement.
{"formula": "ZnGaAlTe4", "space_group": "I-4", "property": "electric field gradients and quadrupole couplings", "method": {"name": "r²SCAN+rVV10", "program": "dft", "known_error": "In our tests on 74 crystals, 83 quadrupole couplings of various elements lay typically 10% from the measured ones, and within 25% four times in five, though small ones can be far off."}, "notes": ["The gradients are for atoms at rest. Vzz is the tensor's principal value of largest size. A coupling is the size of eQVzz/h, for the isotope's tabulated quadrupole moment Q (Stone, IAEA, INDC(NDS)-0833, 2021).", "Spin–orbit coupling is left out, which can move the gradients at and beside Te. In our tests it moved some heavy elements' by next to nothing, and Bi's in Bi₂Se₃ by over half.", "The remaining notes are on the crystal's structure and ground state.", "The gap in r²SCAN+rVV10 is typically 20 to 30% too narrow, by our tests.", "With spin–orbit coupling a gap in r²SCAN+rVV10 is usually too narrow, so it needn't be nearer the real one than the gap without."], "values": {"sites": {"Zn": {"Vzz_1e21_V_per_m2": 0.097, "asymmetry": 0.0, "isotope": "67Zn", "quadrupole_coupling_size_MHz": 0.287, "highest_NQR_line_MHz": 0.086}, "Ga": {"Vzz_1e21_V_per_m2": -0.176, "asymmetry": 0.0, "isotope": "69Ga", "quadrupole_coupling_size_MHz": 0.726, "highest_NQR_line_MHz": 0.363}, "Al": {"Vzz_1e21_V_per_m2": 0.15, "asymmetry": 0.0, "Vzz_axis": "along c", "isotope": "27Al", "quadrupole_coupling_size_MHz": 0.533, "highest_NQR_line_MHz": 0.16}, "Te": {"Vzz_1e21_V_per_m2": -27.1, "asymmetry": 0.63}}}, "structure": {"cell": {"a": 5.988, "c": 11.8}, "sites": [["Zn", "2a", 0, 0, 0], ["Ga", "2b", 0, 0, 0.5], ["Al", "2c", 0, 0.5, 0.25], ["Te", "8g", 0.2336, 0.2634, 0.6335]], "relaxed_in": "r²SCAN+rVV10", "starting_structure": "a calculated one, made by putting other elements into a structure from the Materials Project or the Crystallography Open Database and relaxing it with the learned potential PET-OMat"}, "ground_state": {"method": "r²SCAN+rVV10", "program": "dft", "energy_above_hull_meV_per_atom": 1, "magnetic_order": "none"}, "notes_on_the_results": {"notes": ["By Löwdin's projections, Al's p orbital along the axis of Vzz holds 0.63 electrons, and the two across it 0.61 each on average. These counts move charge from anions to cations, so they compare only between sites with like neighbours, and to about 0.03 electron. In our tests an imbalance of under 0.2 electron followed the gradient poorly."]}, "run_times": {"this_property": ["r²SCAN+rVV10 single point with electric field gradients (7 atoms, 200 k-points): 26 s on 4 vCPUs (AMD EPYC).", "r²SCAN+rVV10 single point (7 atoms, 200 k-points): 36 s on 4 vCPUs (AMD EPYC).", "Together these used 4.1 vCPU-minutes."]}}